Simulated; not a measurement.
{"formula": "Bi2ZnO6", "space_group": "P-31m", "property": "lattice thermal conductivity", "of": {"temperature_K": 600}, "method": {"name": "the phonons' Boltzmann equation with three-phonon, four-phonon and isotope scattering, and wave-like tunnelling between branches, on forces from r²SCAN", "program": "The DFT code, phono3py 4.13 and FourPhonon 1.3, with our own scripts for the force constants", "known_error": "In our tests near 300 K, some in PBEsol, crystals that were too anharmonic for this method or had imaginary modes came out at 0.3 to 4 times the measured value."}, "notes": ["The crystal is taken as perfectly ordered, and any mixing of its elements on one kind of site, as in a solid solution, would usually lower the conductivity, and greatly if their masses differ widely.", "Wavevectors q are in the reciprocal axes of the conventional cell.", "The vibrations are calculated without spin–orbit coupling, which can shift them with such heavy atoms.", "The remaining notes are on the crystal's structure and ground state.", "The gap of an oxide of Zn, Cd, In or tetravalent Sn in r²SCAN is often half the real one."], "caution": "Some of these results are doubtful; see the notes after them.", "values": {"conductivity_W_per_m_K": null}, "structure": {"cell": {"a": 5.451, "c": 4.469}, "sites": [["Bi", "2c", "1/3", "2/3", 0], ["Zn", "1b", 0, 0, 0.5], ["O", "6k", 0.3397, 0, 0.2492]], "relaxed_in": "r²SCAN", "starting_structure": "a calculated one from the Alexandria database"}, "ground_state": {"method": "r²SCAN", "program": "dft", "energy_above_hull_meV_per_atom": 162, "magnetic_order": "none"}, "notes_on_the_results": {"notes": ["The conductivity isn't settled, since at 600 K the calculated widths of its phonons are on average 8.3% of their frequencies, and we trust this perturbation theory only up to 8%. The fitted force constants give no imaginary phonon.", "The solution itself came to 1.89 W/(m K), as a mean over directions. That and the figures below may be far off, and count as no values. In our tests, crystals that were too anharmonic mostly came out at 0.4 to 0.9 times their measured conductivities, but CuI at 4 times. The force constants were fitted to the forces in 100 randomly displaced supercells, without the long-range forces of Born charges, for which the crystal's gap in r²SCAN is too narrow.", "By direction, the solution came to 1.81 W/(m K) in the plane of a and b, and 2.06 along c.", "The heat capacity is 3.05 MJ/(m³ K). In displacements as large as classical thermal motion's, the cubic forces are 21% of the harmonic ones. The strongest bonds set that figure, which says little of a loosely held atom. Over all the modes, most of which carry little heat, the phonons' widths are on average 8.3% of their frequencies. Four-phonon collisions make 15% of the scattering of those that carry the heat.", "Half of the heat is carried by phonons below 60 cm⁻¹, and nine tenths below 339, in a spectrum that reaches 586. Half is carried by free paths of over 5.5 nm, in modes that hold 1.2% of the heat capacity. Half is carried by phonons that are faster than 2.4 km/s, and half by those that live longer than 2.6 ps. These medians follow whichever modes still carry the heat, so more scattering can raise them.", "By frequency, in steps of 50 cm⁻¹ from zero, the shares of the heat are 41, 26, 2, 5, 7, 8, 2, 1, 2 and 3%, with 3% above 500. By branch, counted from the lowest at each wavevector, the first 6 carry 9, 29, 17, 12, 0 and 0%, and the other 21 together 32%.", "These are the 8 modes with the largest shares of the heat on this mesh of 1,053 wavevectors, each with its number of equivalent wavevectors, its frequency, speed and lifetime, and their joint share: branch 2 at q = (1/9, 0, 0), ×6, 21 cm⁻¹, 2.6 km/s, 45 ps, 8.5%; branch 3 at q = (1/9, 0, 1/13), ×12, 46 cm⁻¹, 4.7 km/s, 4.5 ps, 4.4%; branch 3 at q = (1/9, 0, 0), ×6, 41 cm⁻¹, 5.1 km/s, 6.2 ps, 4.3%; branch 3 at q = (0, 0, 1/13), ×2, 23 cm⁻¹, 3.9 km/s, 40 ps, 4.0%; branch 2 at q = (1/9, 0, 1/13), ×12, 23 cm⁻¹, 2.5 km/s, 11 ps, 3.0%; branch 2 at q = (1/9, 0, 2/13), ×12, 35 cm⁻¹, 2.4 km/s, 13 ps, 2.6%; branch 4 at q = (1/9, 1/9, 0), ×6, 69 cm⁻¹, 4.8 km/s, 3.5 ps, 1.5%; branch 4 at q = (2/9, 0, 1/13), ×12, 80 cm⁻¹, 4.3 km/s, 2.4 ps, 1.4%. The modes nearest Γ also stand for the longer waves that the mesh misses, so their shares, and those of the lowest frequencies, depend on the mesh.", "It would be 16% higher without four-phonon scattering, the same with one isotope of each element, and the same by relaxation times. Tunnelling between modes gives 22% of it, or 0.41 W/(m K), which is left out of the shares of the heat above. Our own correction for the longest sound waves, which phono3py's mesh samples poorly, gives 9% of the conductivity. In grains of 100 nm, whose walls scatter every phonon, it is 1.66 W/(m K), or 88% as much. That includes 0.41 W/(m K) of tunnelling, which was calculated again with the walls' scattering added to the modes' widths. Of the heat in those grains, tunnelling aside, half is carried below 70 cm⁻¹ and nine tenths below 360, and the lowest three branches carry 49%. With tunnelling, the conductivity within such a grain is 1.56 W/(m K) along a, 1.56 along b and 1.86 along c. Tunnelling isn't calculated again for the mean values without four-phonon scattering and with one isotope of each element, but is held at 0.41 W/(m K).", "By the fitted force constants, the lowest optical mode at Γ is 43 cm⁻¹, moving the atoms mostly along c, with 96% of its kinetic energy on Bi; and the lowest mode of the waves that double the cell, at M, is 53 cm⁻¹, with 87% of its kinetic energy on Bi and 13% on O. A mode can be low because its atoms are heavy, so these shares needn't show which atom is held most loosely.", "At 600 K its phonons are strongly damped. Heat then also shifts their frequencies, which is left out, and can change the value by a third or more.", "A separate calculation of its harmonic spectrum, by frozen waves, found no imaginary mode at its own wavevectors.", "The remaining notes are on the crystal's structure and ground state.", "Another structure of this formula, one built by analogy with a form of Bi₂MgO₆, in space group P4_2/mnm, lies 114 meV per atom below the crystal."]}, "run_times": {"this_property": ["Drawing of randomly displaced supercells: 1 s on 4 vCPUs (Intel Xeon).", "r²SCAN single point, 104 runs: from 9 s (27 atoms, 60 k-points) to 42 s (45 atoms, 80 k-points) on 16 vCPUs, summing to 34 min.", "phono3py and FourPhonon, phonon Boltzmann transport with three-phonon scattering and randomly sampled four-phonon processes, after a fit of force constants to given forces (9 atoms, 1,053 three-phonon q-points): 4.4 min on 16 vCPUs (AMD EPYC).", "Together these used 10 vCPU-hours."]}}